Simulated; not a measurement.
{"formula": "MnPtSbO6", "space_group": "C2/c", "property": "relaxed structure and formation energy", "method": {"name": "r²SCAN+U (U = 1.7 eV on Mn)", "program": "dft", "known_error": "On oxides and halides with a U in our tests, it missed measured formation enthalpies by 0.03 eV per atom and volumes by 1% on average. Its competing phases and elements may have used any of our builds. Put on one zero, their energies agreed within 0.13 meV per atom in nine of ten, but about one magnetic run in fifty ended in another state."}, "notes": ["A learned potential took the relaxation's first steps, and DFT finished it. No distortion of lower symmetry was looked for, except any that an order of spins or orbitals brings, so the crystal may be unstable against one.", "The values with spin–orbit coupling rest on a further run, with no atom moved and the spins started along c. All the others leave it out.", "The hull is built from a list of measured and predicted phases of these elements, in the same method. Most of those were relaxed by a learned potential and then loosely by DFT, which in a few left the potential's cell as it was.", "The energies of the metals with a U, and of O₂, F₂ and Cl₂, each have a shift that is fitted to measured formation enthalpies.", "A label such as O1 counts that element's sites, in the structure's order.", "In our tests on oxides, the gap in r²SCAN with a U missed measured ones by 0.5 eV on average, and was about as often too wide as too narrow.", "r²SCAN+U can choose the wrong magnetic order, or give one to a crystal that really has none.", "With a U, an order of the d orbitals can distort a crystal far more than it really does."], "caution": "Some of these results are doubtful; see the notes after them.", "structure": {"cell": {"a": 5.242, "b": 8.72, "c": 8.745, "beta": 93.46}, "sites": [["Mn", "4a", 0, 0, 0], ["Pt", "4e", 0, 0.3287, 0.25], ["Sb", "4e", 0, 0.6634, 0.25], ["O", "8f", 0.1462, 0.4972, 0.1301], ["O", "8f", 0.1621, 0.1733, 0.6288], ["O", "8f", 0.1649, 0.1652, 0.1247]], "relaxed_in": "r²SCAN+U (U = 1.7 eV on Mn)", "before_relaxation": {"source": "a calculated one from the Alexandria database", "space_group": "P-31c", "cell": {"a": 5.25, "c": 9.099}, "sites": [["Mn", "2b", 0, 0, 0], ["Pt", "2c", "1/3", "2/3", 0.25], ["Sb", "2d", "2/3", "1/3", 0.25], ["O", "12i", 0.0017, 0.3523, 0.131]]}}, "values": {"formation_energy_eV_per_atom": -1.375, "energy_above_hull_meV_per_atom": 86, "band_gap_eV": 0.09, "gap_is_direct": false, "least_direct_gap_eV": 0.22, "density_g_per_cm3": 7.79, "volume_Å3_per_atom": 11.08, "magnetic_order": "ferromagnetic", "kind_of_order_is_decided_in_this_method": true, "net_moment_μB_per_formula_unit": 4.0, "formation_energy_with_spin_orbit_eV_per_atom": -1.381, "band_gap_with_spin_orbit_eV": 0.08, "dimensions_of_bonding": 3, "is_polar": false, "nearest_neighbours_Å": {"Mn–O": 1.97, "Sb–O": 1.97, "Pt–O": 1.99}, "neighbours": {"Mn": "6 O (2 at 1.97, 2 at 2.04 and 2 at 2.23 Å) [MnO₆ octahedron, uneven bonds, angles 85 to 95°]", "Pt": "6 O (2 at 1.99, 2 at 2.01 and 2 at 2.02 Å) [PtO₆ octahedron, angles 84 to 96°]", "Sb": "6 O (2 at 1.97, 2 at 2.00 and 2 at 2.01 Å) [SbO₆ octahedron, angles 84 to 95°]", "O1": "1 Sb at 1.97 Å, 1 Pt at 1.99 Å (Sb–O–Pt 95°) and 1 Mn at 2.23 Å", "O2": "1 Sb at 2.00 Å, 1 Pt at 2.01 Å and 1 Mn at 2.04 Å", "O3": "1 Mn at 1.97 Å, 1 Sb at 2.01 Å and 1 Pt at 2.02 Å"}, "shortest_distances_of_other_pairs_Å": {"Pt–Sb": 2.92, "Mn–Sb": 3.6, "Mn–Pt": 3.6}, "lowest_mixture_of_other_formulas": [{"formula": "MnSbO4", "space_group": "Cmmm", "share_of_atoms": 0.667, "formation_energy_eV_per_atom": -1.83, "structure_is_by_analogy": true}, {"formula": "PtO2", "space_group": "Pnnm", "share_of_atoms": 0.333, "formation_energy_eV_per_atom": -0.724, "structure_is_from": "the Materials Project"}], "energy_above_that_mixture_meV_per_atom": 86}, "notes_on_the_results": {"notes": ["The crystal's relaxation began in space group P-31c with 18 atoms in the primitive cell, and didn't keep that symmetry.", "Through its 6 O, Mn shares corners with 6 Pt and 6 Sb. Through its 6 O, Pt shares edges with 3 Sb, and corners with 6 Mn. Through its 6 O, Sb shares edges with 3 Pt, and corners with 6 Mn.", "The formation energy is relative to Mn's fitted energy, fcc Pt, rhombohedral Sb and O₂'s fitted energy.", "Another structure of this formula, one built by analogy with a form of PtCrSbO₆, in space group Pc, lies 69 meV per atom below the crystal. That structure has a formation energy of −1.445 eV per atom and 11.0 Å³ per atom, and is listed with 18 atoms in its primitive cell. On its own mesh of k-points, that structure's gap is 0.5 eV in r²SCAN+U (a full calculation may find another magnetic order, and a gap that differs by about 1 eV).", "Occupations of the d shells' natural orbitals, out of 1 for each spin, with U = 1.7 eV on Mn: Mn, majority 1.00, 0.99 × 2, 0.97, 0.51 and minority 0.20, 0.12, 0.08, 0.05, 0.04.", "The electrons with a U may settle in several states, and this is the lowest that a search found in this cell. The orbitals with a U have less symmetry than the starting structure, and the atoms were free to follow.", "The band gap is indirect, from a point near k = (0.04, 1, 0.39) to the zone-boundary point k = (0, 1, 0). At their nearest, the two edges' k-points lie 0.28 Å⁻¹ apart. Both edges of the gap belong to the majority spin. The least direct gap within one spin lies at a point near k = (0, 1, 0.12). Here k is in the reciprocal axes of the conventional cell.", "Spin–orbit coupling changes the gap by at most a third, and on average narrows the direct gaps by under a third of the least one, so the bands are taken not to be inverted by it."]}, "run_times": {"relaxation_and_ground_state": ["The learned potential PET-OMat, first guess at the structure, which DFT may not use (18 atoms): 7 s on 4 vCPUs (Intel Xeon).", "r²SCAN+U single point, 11 runs (spin-polarised): from 12 s to 24 s (both of those: 18 atoms, 48 k-points) on 4 vCPUs (AMD EPYC), summing to 3.5 min.", "r²SCAN+U single point, 46 runs (spin-polarised): from 8 s (18 atoms, 196 k-points, light settings) to 5.0 min (72 atoms, 192 k-points) on 16 vCPUs (AMD EPYC), summing to 42 min.", "r²SCAN+U search for the lowest filling of the orbitals, 3 runs (spin-polarised, light settings): from 14 s (18 atoms, 18 k-points) to 32 s (36 atoms, 12 k-points) on 4 vCPUs (AMD EPYC), summing to 63 s.", "r²SCAN+U relaxation, 10 runs (spin-polarised): from 26 s (18 atoms, 196 k-points, 7 steps) to 6.1 min (36 atoms, 384 k-points, 6 steps) on 16 vCPUs (AMD EPYC), summing to 30 min.", "r²SCAN+U single point, 2 runs (18 atoms, 196 k-points, spin-polarised, light settings): 17 s each on 16 vCPUs (AMD EPYC).", "r²SCAN+U single point with band energies, 4 runs (18 atoms, spin-polarised): from 13 s (144 k-points, bands at 20 k-points) to 53 s (500 k-points, bands at 339 k-points) on 16 vCPUs (AMD EPYC), summing to 2.1 min.", "r²SCAN+U+SOC single point with band energies, 2 runs (18 atoms, 144 k-points): 43 s (bands at 20 k-points) and 51 s (with a search for the band edges over many further k-points) on 16 vCPUs (AMD EPYC).", "Together these used 21 vCPU-hours."]}}